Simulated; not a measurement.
{"formula": "Rb2CdHf3O8", "space_group": "R3m", "property": "Bader charges", "method": {"name": "r²SCAN, with Bader's analysis of the density", "program": "our DFT code", "known_error": "In our tests on over 100 crystals, our DFT code's and VASP's mean charges of an element differed by 0.01 e in the median, and by about 0.3 e at most, in perchlorates, where our DFT code's match a calculation with all the electrons."}, "notes": ["Sites are numbered by element in the order of the structure's list, and are given only where an element's atoms differ by 0.05 e or more.", "A Bader charge is not an oxidation state: in a salt it's usually smaller, and in an alloy it also counts how the atoms share the space.", "Our own script averages the atoms' charges, and gives any maximum of the density on a bond between two like atoms of a non-metal or metalloid to those atoms.", "The values leave out spin–orbit coupling.", "The remaining notes are on the crystal's structure and ground state.", "The gap in r²SCAN is typically 20 to 30% too narrow, by our tests."], "structure": {"cell": {"a": 6.499, "c": 20.436}, "sites": [["Rb", "3a", 0, 0, 0], ["Rb", "3a", 0, 0, 0.3542], ["Cd", "3a", 0, 0, 0.5233], ["Hf", "9b", 0.1664, 0.8336, 0.8329], ["O", "3a", 0, 0, 0.2183], ["O", "3a", 0, 0, 0.7821], ["O", "9b", 0.1557, 0.8443, 0.1172], ["O", "9b", 0.1858, 0.8142, 0.5544]], "relaxed_in": "r²SCAN", "starting_structure": "a calculated one from the Alexandria database"}, "values": {"mean_charges_e": {"Rb": 0.87, "Cd": 1.28, "Hf": 2.67, "O": -1.38}, "charges_of_unlike_sites_e": {"O1": -1.41, "O2": -1.39, "O3": -1.38, "O4": -1.36}, "mean_basin_volumes_Å3": {"Rb": 27.4, "Cd": 15.4, "Hf": 10.3, "O": 16.4}}, "ground_state": {"method": "r²SCAN", "program": "our DFT code", "energy_above_hull_meV_per_atom": 69, "magnetic_order": "none"}, "notes_on_the_results": {"notes": ["The basins leave out 7% of the cell, where the density is under 0.001 electrons per bohr³."]}, "run_times": {"this_property": ["Our DFT code, r²SCAN single point with Bader charges (14 atoms, 196 k-points): 53 s on 4 vCPUs (Intel Xeon)."]}}